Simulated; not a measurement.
{"title": "The binding of Ti–O pairs in Ir", "host": {"structure": "face-centred cubic", "space_group": "Fm-3m (225)", "sites_in_the_supercell": 108, "its_shortest_side_Å": 11.6}, "method": "Plane-wave PAW DFT in VASP 6.6.1, at 0 K and with no zero-point energy, in one periodic supercell of the ideal crystal. The learned potential PET-MAD proposed starts, and r²SCAN relaxed them. PBEsol and RPBE are single points on those structures, scaled to each one's own volume, and might themselves prefer others. All three share r²SCAN's corrections for a denser k-mesh and for elastic images. Relaxations were at a fixed lattice, at 420 eV on a 2×2×2 shifted mesh. The pairs' began shaken, and any symmetry that they nearly ended with was then made exact. The guests' values are from final single points at 500 eV, on a 4×4×4 shifted mesh, with Gaussian smearing of 0.2 eV extrapolated to none. The denser mesh is 6×6×6 shifted, with r²SCAN's density held, so VASP warns of its stress and forces, which aren't used. The potential relaxed 23 placings of the pair, and r²SCAN 4 of those: the nearest few, and the potential's lowest. So a lower form, or a bound one further apart, can have been missed. Sites are compared without the correction for images, with a replaced atom going to the bulk. Alone, Ti was first relaxed without spin, and then given a starting moment in the final point. No lone moment over 0.15 μB lasted, and the pairs ran without spin. A run with spin began with a few cycles of PBEsol+U, which aren't meant to converge, so that its moments started full. No value has a U.", "definitions": "A binding energy is the total energy of the two lone guests' cells, less that of the pair's cell and the perfect one, so it's positive where they attract. It's corrected for each cell's elastic energy with its periodic images, by point dipoles in an anisotropic continuum, from r²SCAN's stresses and stiffness in all three methods. Each guest is on the site that r²SCAN found lowest for it alone, of those listed as tried, and may shift in a pair. Only the lowest place of each sort is given, and another, such as a second kind of void, can lie within 0.03 eV. The host lacks only the atoms that the guests replace. No further vacancy, antisite or third guest takes part, and nothing precipitates, though any of those may lie far lower. Spins are collinear, with no spin–orbit coupling. A relaxation volume is that by which the free crystal would swell, and a moment is that in the atom's own sphere. A guest's neighbours are the host's atoms up to 0.35 Å beyond its nearest. A lone guest's offset of under 0.1 Å from its site may only be left from a shaken start.", "lab_check": "Pairs of two substitutional guests narrowly missed one of our marks against measurements. For five first-neighbour pairs of In in Cu and Ag, measured by perturbed angular correlation (tabulated by Baumvol et al., Phys. Rev. B 22, 5115), r²SCAN's mean error is 0.032 eV, or 29% of their mean binding, where the mark was 30%. But its mean error in their differences is 78% of the mean difference, where the mark was 70%. The sign is right in those five, and in five of six others of In in Ag (measured by Sternik and Królas). The sixth, In–Mn, attracts in the lab, while r²SCAN finds next to no binding. No other host, and no non-metal guest, was checked.", "known_errors": "The cell's size is probably the largest error. Going from 108 to 256 atoms moved r²SCAN's binding energy of the closest pair by 0.004 eV (2%) for Al–Al in Cu and 0.005 (10%) for Cu–Cu in Al, but by 0.08 (48%) for Ti–O in Al, whose greatest fell by 0.06 (60%). So one of under about 0.1 eV may be the cell's, even where the methods agree. Relaxing at the coarser settings can leave 0.02 eV, which is 20% of a weak binding of 0.1 eV. In five cases, denser meshes moved r²SCAN's by up to 0.024 eV (at most 14% of a case's largest), and the other two methods', with the shared correction, by up to 0.04 (at most 42%). In two, a higher cutoff with harder datasets moved them by up to 0.008 eV (5%). Those tests moved a lone guest's relaxation volume by up to 1.3 Å³ (20%). A harder search with the same potential, from another seed, found no lower pair in 6 of 6 cases. All these tests were in Al or Cu, but for one of the self-consistent mesh in Mo. Halving the smearing moves a binding energy by 0.005 eV on average (5% of a weak one), and by up to 0.025. No second code has repeated these values.", "host's_volume_per_atom_Å³": {"r²SCAN": 14.3, "PBEsol": 14.09, "RPBE": 14.69}, "lone_guests_in_r²SCAN": {"Ti": {"site": "in place of Ir", "neighbours_Å": "12 Ir at 2.71", "off_its_site_Å": 0.0, "Bader_charge": 1.58, "moment_μB": 0.0, "relaxation_volume_Å³": 0.2, "principal_elastic_dipoles_eV": [0.6, 0.6, 0.6]}, "O": {"site": "off-centre in a vacancy of Ir", "other_sites_tried_eV_above_it": {"between the sites": 0.35}, "neighbours_Å": "3 Ir at 2.00", "off_its_site_Å": 1.11, "Bader_charge": -0.79, "relaxation_volume_Å³": -0.1, "principal_elastic_dipoles_eV": [-4.1, 1.8, 1.8]}}, "pairs": [{"distance_Å": 1.87, "binding_energy_eV": {"r²SCAN": 0.824, "PBEsol": 0.794, "RPBE": 0.778}, "of_which_the_corrections_eV": {"for_images": 0.0, "to_the_densest_mesh": 0.022}, "r²SCAN": {"their_sites'_distance_Å": 2.72, "shared_neighbours": 2, "change_in_relaxation_volume_Å³": -0.1, "host's_largest_move_Å": 0.12, "Ti": {"neighbours_Å": "2 Ir at 2.68, 5 Ir at 2.72, 2 Ir at 2.73, 2 Ir at 2.84", "off_its_site_Å": 0.04, "Bader_charge": 1.68}, "O": {"neighbours_Å": "2 Ir at 2.02", "off_its_site_Å": 1.15, "Bader_charge": -0.9}}}, {"distance_Å": 2.81, "binding_energy_eV": {"r²SCAN": -0.071, "PBEsol": -0.052, "RPBE": -0.05}, "of_which_the_corrections_eV": {"for_images": 0.001, "to_the_densest_mesh": 0.03}, "r²SCAN": {"their_sites'_distance_Å": 2.72, "shared_neighbours": 1, "change_in_relaxation_volume_Å³": 0.1, "host's_largest_move_Å": 0.12, "Ti": {"neighbours_Å": "1 Ir at 2.66, 1 Ir at 2.68, 1 Ir at 2.69, 1 Ir at 2.70, 1 Ir at 2.71, 1 Ir at 2.72, 1 Ir at 2.73, 1 Ir at 2.74, 1 Ir at 2.75, 1 Ir at 2.76, 1 Ir at 2.77", "off_its_site_Å": 0.07, "Bader_charge": 1.59}, "O": {"neighbours_Å": "2 Ir at 2.01, 1 Ir at 2.04", "off_its_site_Å": 1.07, "Bader_charge": -0.81}}}, {"distance_Å": 4.29, "binding_energy_eV": {"r²SCAN": 0.045, "PBEsol": 0.044, "RPBE": 0.043}, "of_which_the_corrections_eV": {"for_images": 0.0, "to_the_densest_mesh": 0.012}, "r²SCAN": {"their_sites'_distance_Å": 4.72, "shared_neighbours": 1, "change_in_relaxation_volume_Å³": 0.1, "host's_largest_move_Å": 0.12, "Ti": {"neighbours_Å": "1 Ir at 2.61, 7 Ir at 2.71, 4 Ir at 2.72", "off_its_site_Å": 0.01, "Bader_charge": 1.58}, "O": {"neighbours_Å": "1 Ir at 2.00, 2 Ir at 2.01", "off_its_site_Å": 1.12, "Bader_charge": -0.8}}}, {"distance_Å": 4.56, "binding_energy_eV": {"r²SCAN": -0.18, "PBEsol": -0.158, "RPBE": -0.151}, "of_which_the_corrections_eV": {"for_images": 0.0, "to_the_densest_mesh": 0.024}, "r²SCAN": {"their_sites'_distance_Å": 3.85, "shared_neighbours": 0, "change_in_relaxation_volume_Å³": 0.2, "host's_largest_move_Å": 0.11, "Ti": {"neighbours_Å": "2 Ir at 2.69, 1 Ir at 2.70, 5 Ir at 2.71, 2 Ir at 2.72, 2 Ir at 2.73", "off_its_site_Å": 0.02, "Bader_charge": 1.58}, "O": {"neighbours_Å": "3 Ir at 2.01", "off_its_site_Å": 1.11, "Bader_charge": -0.79}}}], "greatest_binding_energy_of_these_eV": {"r²SCAN": 0.824, "PBEsol": 0.794, "RPBE": 0.778}, "the_methods'_agreement": {"the_closest_form": "attracts in r²SCAN, PBEsol and RPBE", "each_method's_lowest_form": "attracts in r²SCAN, PBEsol and RPBE", "methods_that_prefer_another_form_than_r²SCAN's_by_over_0.02_eV": "none"}, "pairing_constant": {"about": "The number of pairs over the product of the lone guests' numbers, all three counted per host atom, in a dilute solution at equilibrium. It's summed over the listed forms that bind, each by its number of orientations, and has no vibrational or magnetic entropy, so it's good only to an order of magnitude at best. It's less sure where a lone guest rattles on its site, as F does in Cu, whose 24 orientations could as well count as one. The guests may not move fast enough to reach it.", "log10_at_100_°C": {"r²SCAN": 11.6, "PBEsol": 11.2, "RPBE": 11.0}, "log10_at_400_°C": {"r²SCAN": 6.6, "PBEsol": 6.4, "RPBE": 6.3}}, "atoms_near_r²SCAN's_lowest_pair_Å": "Ti 0.00 0.00 0.00; O -1.24 -1.24 0.65; Ir -2.03 0.04 1.98; Ir 0.04 -2.03 1.98; Ir 0.00 1.91 -1.88; Ir 1.91 0.00 -1.88; Ir -1.93 1.91 0.02; Ir 1.91 -1.93 0.02; Ir 1.92 1.92 0.03; Ir -1.93 0.00 -1.92; Ir 0.00 -1.93 -1.92; Ir -0.01 1.91 1.95; Ir 1.91 -0.01 1.95; Ir -3.87 0.00 0.02; Ir 0.00 -3.87 0.02; Ir -1.94 -3.87 1.96; Ir -3.87 -1.94 1.96; Ir -1.94 -1.94 3.88", "doubts": ["Some of these results are doubtful; see the notes after them."], "notes_on_the_results": {"doubts": ["Alone, O is in effect an interstitial bound to a vacancy, so part of a binding may be to the vacancy.", "r²SCAN's binding energy is still -0.18 eV in the farthest form, so further shells, and the guests' periodic images, may matter too."]}, "run_times": ["a reference's energy against its size, by r²SCAN in VASP (1 atoms): 72 s on 32 vCPUs (AMD EPYC).", "a reference's energy against its size, by PBEsol in VASP (1 atoms): 39 s on 32 vCPUs (AMD EPYC).", "a reference's energy against its size, by RPBE in VASP (1 atoms): 39 s on 32 vCPUs (AMD EPYC).", "a relaxation by r²SCAN at the quick settings, in VASP, 11 runs (108 to 109 atoms): 676 to 2,801 s each on 32 vCPUs (AMD EPYC, Intel Xeon).", "the strained host, for its stiffness, by r²SCAN in VASP, 6 runs (1 atoms): 313 to 358 s each on 32 vCPUs (AMD EPYC, Intel Xeon).", "tests of the perfect cell for a distortion and a moment, by r²SCAN in VASP (108 atoms): 4,508 s on 32 vCPUs (AMD EPYC).", "a single point by r²SCAN at the final settings, and on a denser mesh with its density held, in VASP, 8 runs (108 to 109 atoms): 1,822 to 17,939 s each on 32 vCPUs (AMD EPYC, Intel Xeon).", "a search with the learned potential PET-MAD, 6 runs: 44 to 110 s each on 8 vCPUs (AMD EPYC, Intel Xeon).", "a single point by PBEsol at the final settings, in VASP, 7 runs (108 atoms): 328 to 3,351 s each on 32 vCPUs (AMD EPYC, Intel Xeon).", "a single point by RPBE at the final settings, in VASP, 7 runs (108 atoms): 547 to 6,680 s each on 32 vCPUs (AMD EPYC)."]}